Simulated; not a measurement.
{"formula": "InBi4", "space_group": "C2/m", "property": "optical response and colour of a metal", "method": {"name": "r²SCAN+rVV10", "program": "dft", "known_error": "In our tests on 21 metals, its reflectance near 633 nm missed the measured one by 4 percentage points in the median, but by 19 to 28 in copper, TiN and AuAl₂, and in an earlier test by 38 in VN."}, "notes": ["The spectrum is that of independent particles, without local fields or spin–orbit coupling. The free electrons' damping isn't calculated, but taken as 0.1 eV. The transitions between bands are smeared by 0.1 eV, and their lifetimes, which would smooth peaks and dips, are left out.", "A reflectance is a flat surface's at normal incidence, and the colour is that of its mirror reflection in daylight. They and ε are means over polarisations. The film is free-standing and has that mean ε, and the sunlight is AM1.5G. The sphere is far smaller than the wavelength, and a value for a range is a mean over photon energy.", "The lowest plasmon is taken as the first energy at which ε₁ rises through zero with an ε₂ under 2, or under 5 if that zero is sharp. The strongest peak of energy loss can lie far higher. Over 8 eV ε₁ often grazes zero, so the plasmon can be many eV wide, and another zero could have counted. Its energy hasn't been tested against measurement."], "caution": "The crystal's structure or ground state is in some doubt; see the notes after the results.", "values": {"unscreened_plasma_energy_of_free_electrons_eV": 5.2, "least_unscreened_plasma_energy_over_polarisations_eV": 3.88, "polarisation_of_plasmon_and_onset": "in the direction in which the crystal conducts best", "lowest_plasmon_eV": 12.84, "interband_onset_eV": null, "reflectance_percent": {"450 nm": 77, "550 nm": 78, "633 nm": 80, "650 nm": 80}, "permittivity_at_633_nm": {"ε1": -25, "ε2": 20}, "interband_ε2": {"0.5 eV": 148, "0.75 eV": 93, "1 eV": 66, "1.25 eV": 48, "1.5 eV": 35, "2 eV": 18, "3 eV": 7.3, "5 eV": 3.9}, "plasmonic_quality_−ε1/ε2_at_633_nm": 1.3, "colour_CIELAB": {"L*": 91, "a*": 0, "b*": 1, "C*": 1}, "sunlight_absorbed_by_an_opaque_piece_percent": 19, "daylight_through_a_10_nm_film_percent": 19, "width_of_hyperbolic_range_eV": 0.0, "absorption_of_a_small_sphere_in_water_um2_per_um3": {"400 to 700 nm": 11, "700 to 1350 nm": 1.9}, "mean_interband_ε2_from_800_to_2500_nm": 71}, "structure": {"cell": {"a": 6.491, "b": 9.763, "c": 10.959, "beta": 104.56}, "sites": [["In", "4g", 0, 0.1924, 0], ["Bi", "4i", 0.2567, 0, 0.5093], ["Bi", "4i", 0.2964, 0, 0.8929], ["Bi", "8j", 0.175, 0.2456, 0.2998]], "relaxed_in": "r²SCAN+rVV10", "starting_structure": "a calculated one from the Alexandria database"}, "ground_state": {"method": "r²SCAN+rVV10", "program": "dft", "energy_above_hull_meV_per_atom": 105, "magnetic_order": "none"}, "notes_on_the_results": {"notes": ["The free electrons' plasma energy is 5.20 eV (6.7 at 5° from a, 4.6 along b and 3.9 nearly perpendicular to the ab plane). The plasmon is given for light polarised in the direction in which the crystal conducts best. With the transitions between bands, the lowest plasmon lies at 12.84 eV, where that polarisation's ε₁ rises through zero and ε₂, with the free electrons' part, is 0.54.", "For light polarised in the direction in which the crystal conducts best, the ε₂ of the transitions between bands is already over 1 at 0.3 eV, the lowest energy that is looked at, so no onset is given. A clear window, in which it stays under 1 just above the plasmon, is looked for only where the plasmon lies under 5 eV.", "At 633 nm, depending on the polarisation, the reflectance runs from 77 to 84%, a contrast of 8 points by the unrounded values.", "The absorption of a small sphere of it in water has no strong, clear peak between 0.5 and 5 eV, but rises to 138 μm² per μm³ by 5 eV. The sphere's plasmon needs ε₁ near −3.5 and a small ε₂.", "The remaining notes are on the crystal's structure and ground state.", "The crystal's relaxation moved far from the starting structure."]}, "run_times": {"this_property": ["r²SCAN+rVV10 single point with independent-particle optics (10 atoms, 180 k-points, 165 bands, k·p interpolation between the k-points): 70 s on 16 vCPUs (AMD EPYC)."]}}